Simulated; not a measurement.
{"formula": "K3LiCd2H8", "space_group": "P-3m1", "property": "orbital make-up of the electronic states", "method": {"name": "r²SCAN, with Löwdin's projections of the states", "program": "our DFT code", "known_error": "In our tests on 61 crystals, our DFT code and VASP agreed within 0.05 eV on a centre and 1 point on a share nine times in ten, but another choice of orbitals often changes a share by 10 to 60% of itself, and typically moves a centre by 0.1 eV, or by 0.3 for an early metal's d and 0.7 for a metal's p."}, "notes": ["Our DFT code projects the states on free atoms' orbitals, made orthogonal by Löwdin's method, and our own script averages over energy, so counts and shares are approximate.", "A shell's centre is the mean energy of the middle 80% of its filled states, over all its element's atoms, and its marks are the means around their 10% and 90% points. Its count includes its share of the bonds, so a formally empty shell has one too.", "In our tests against measurement (in arXiv:1505.05245 and arXiv:2007.11150), r²SCAN put the d states of Zn and Cd 1.6 to 3.2 eV too high.", "Energies are from the valence-band top, and states are counted down to −12 eV, or −17 for K 3p and Cd 4d. A shell may have gaps between its marks, so its centre is a mean and needn't be a level. Weight in a distant band can pull a mark far out, and the centre too.", "The shares of the highest filled and the lowest empty state are means over any states that are degenerate with them. Those within 0.3 eV can differ, since a flatter band nearby can outweigh that state.", "The remaining notes are on the crystal's structure and ground state.", "The gap in r²SCAN is typically 20 to 30% too narrow, by our tests."], "caution": "Some of these results are doubtful; see the notes after them.", "structure": {"cell": {"a": 5.818, "c": 7.608}, "sites": [["K", "1a", 0, 0, 0], ["K", "2d", "1/3", "2/3", 0.3405], ["Li", "1b", 0, 0, 0.5], ["Cd", "2d", "1/3", "2/3", 0.7725], ["H", "2d", "1/3", "2/3", 0.0043], ["H", "6i", 0.1661, 0.8339, 0.6693]], "relaxed_in": "r²SCAN", "starting_structure": "a calculated one from the Alexandria database"}, "values": {"filled_shells": {"K 3p": {"electrons_per_atom": 6.0, "centre_eV": -12.74, "lower_mark_eV": -13.0, "upper_mark_eV": -12.6}, "Cd 4d": {"electrons_per_atom": 10.0, "centre_eV": -6.95, "lower_mark_eV": -7.1, "upper_mark_eV": -6.4}, "H 1s": {"electrons_per_atom": 1.6, "centre_eV": -1.35, "lower_mark_eV": -4.8, "upper_mark_eV": -0.2}}, "shares_within_0.3_eV_of_the_valence_band_top_percent": {"H 1s": 87, "Cd 4d": 5, "the rest": 7}, "shares_within_0.3_eV_of_the_conduction_band_bottom_percent": {"H 1s": 8, "the rest": 92}, "shares_of_the_highest_filled_state_percent": {"H 1s": 89, "Cd 4d": 6, "the rest": 5}, "shares_of_the_lowest_empty_state_percent": {"H 1s": 1, "the rest": 98}}, "ground_state": {"method": "r²SCAN", "program": "our DFT code", "energy_above_hull_meV_per_atom": 19, "magnetic_order": "none"}, "notes_on_the_results": {"notes": ["The highest energy at which K 3p holds most of the states is −12.56 eV, and the next band begins 5.40 eV above that.", "The rest of the states lies in shells that aren't named, such as most elements' outer s, or in no orbital, as between the atoms. At the conduction-band bottom it is so large that the named shells are a poor description. Most metals' empty p shells aren't projected on, so their neighbours' counts and shares take in part of that weight."]}, "run_times": {"this_property": ["Our DFT code, r²SCAN single point with density of states (14 atoms, 100 k-points, 968-point k-mesh for the density of states): 15 s on 16 vCPUs (Intel Xeon)."]}}